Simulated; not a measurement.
{"formula": "PdCuSb2", "space_group": "P-3m1", "property": "optical response and colour of a metal", "method": {"name": "r²SCAN", "program": "dft", "known_error": "In our tests on 21 metals, its reflectance near 633 nm missed the measured one by 4 percentage points in the median, but by 19 to 28 in copper, TiN and AuAl₂, and in an earlier test by 38 in VN."}, "notes": ["The spectrum is that of independent particles, without local fields or spin–orbit coupling. The free electrons' damping isn't calculated, but taken as 0.1 eV. The transitions between bands are smeared by 0.1 eV, and their lifetimes, which would smooth peaks and dips, are left out.", "A reflectance is a flat surface's at normal incidence, and the colour is that of its mirror reflection in daylight. They and ε are means over polarisations. The film is free-standing and has that mean ε, and the sunlight is AM1.5G. The sphere is far smaller than the wavelength, and a value for a range is a mean over photon energy.", "r²SCAN puts the filled d bands of Cu too high, so any transitions from them begin too low, in a true metal by some tenths of an eV.", "The lowest plasmon is taken as the first energy at which ε₁ rises through zero with an ε₂ under 2, or under 5 if that zero is sharp. The strongest peak of energy loss can lie far higher. Over 8 eV ε₁ often grazes zero, so the plasmon can be many eV wide, and another zero could have counted. Its energy hasn't been tested against measurement."], "values": {"unscreened_plasma_energy_of_free_electrons_eV": 6.68, "least_unscreened_plasma_energy_over_polarisations_eV": 6.07, "polarisation_of_plasmon_and_onset": "across c", "lowest_plasmon_eV": 15.28, "interband_onset_eV": null, "reflectance_percent": {"450 nm": 68, "550 nm": 75, "633 nm": 77, "650 nm": 77}, "permittivity_at_633_nm": {"ε1": -21, "ε2": 19}, "interband_ε2": {"0.5 eV": 56, "0.75 eV": 62, "1 eV": 68, "1.25 eV": 42, "1.5 eV": 27, "2 eV": 18, "3 eV": 7.4, "5 eV": 6.2}, "plasmonic_quality_−ε1/ε2_at_633_nm": 1.1, "colour_CIELAB": {"L*": 90, "a*": -1, "b*": 6, "C*": 6}, "sunlight_absorbed_by_an_opaque_piece_percent": 24, "daylight_through_a_10_nm_film_percent": 23, "width_of_hyperbolic_range_eV": 0.0, "absorption_of_a_small_sphere_in_water_um2_per_um3": {"400 to 700 nm": 17, "700 to 1350 nm": 2.6}, "mean_interband_ε2_from_800_to_2500_nm": 52}, "structure": {"cell": {"a": 4.184, "c": 5.286}, "sites": [["Pd", "1a", 0, 0, 0], ["Cu", "1b", 0, 0, 0.5], ["Sb", "2d", "1/3", "2/3", 0.2483]], "relaxed_in": "r²SCAN", "starting_structure": "a calculated one, made by putting other elements into a structure from the Materials Project or the Crystallography Open Database and relaxing it with the learned potential PET-OMat"}, "ground_state": {"method": "r²SCAN", "program": "dft", "energy_above_hull_meV_per_atom": 45, "magnetic_order": "none"}, "notes_on_the_results": {"notes": ["The free electrons' plasma energy is 6.68 eV (7.0 across c and 6.1 along c). The plasmon is given for light polarised across c, where the crystal conducts best. With the transitions between bands, the lowest plasmon lies at 15.28 eV, where that polarisation's ε₁ rises through zero and ε₂, with the free electrons' part, is 0.81.", "Up to 8 eV, the mean ε₂ of the transitions between bands has a local peak of 70 at 0.9 eV. For light polarised across c, the ε₂ of the transitions between bands is already over 1 at 0.3 eV, the lowest energy that is looked at, so no onset is given. A clear window, in which it stays under 1 just above the plasmon, is looked for only where the plasmon lies under 5 eV.", "At 633 nm, depending on the polarisation, it reflects 78% across c and 74% along c, a contrast of 5 points by the unrounded values.", "The absorption of a small sphere of it in water has no strong, clear peak between 0.5 and 5 eV, but rises to 80 μm² per μm³ by 5 eV. The sphere's plasmon needs ε₁ near −3.5 and a small ε₂."]}, "run_times": {"this_property": ["r²SCAN single point with independent-particle optics (4 atoms, 864 k-points, 63 bands, k·p interpolation between the k-points): 43 s on 4 vCPUs (AMD EPYC)."]}}